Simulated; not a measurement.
{"film": "amorphous Ga–Zn oxide (Ga:Zn = 5:1)", "defect": "one added H", "method": "Plane-wave PAW DFT in VASP 6.6.1, with the potentials In_d, Ga_d_GW, Zn, O and H, at 450 eV, in a periodic amorphous cell of about 72 metal atoms, made self-consistent at the one k-point (¼, ¼, ¼). Each run begins with a rough one in PBEsol, which in a charged cell gives a BRMIX warning, as it starts from neutral atoms. Every run is a single point at a structure that r²SCAN relaxed in our DFT code, in a cell that a learned potential had quenched. A defect's structure is a minimum from a search about one site. It needn't be the lowest there, nor its charge the stable one. The cell has one defect for about 100 O, and a uniform background cancels any charge. Its O are matched to the perfect film's by the least movement, which also names any vacant site, and a distance from the defect is from the nearest of that site and its H. The O K edge is the absorption of X-rays by one O's 1s electron, in the dipole approximation, as the mean of three polarisations. The cell is made self-consistent, without spin, with a whole 1s electron or half of one taken from that O and from the cell, in the meta-GGA r²SCAN or LAK. With that density held, the empty levels are found at four special k-points. A line's energy is its level, plus the cost in total energy of the whole hole in the same functional, plus one constant for each method, which puts crystalline ZnO's highest peak at 537.6 eV, the median of seven published spectra, which span 1.1 eV. Lines are Gaussians, 1 eV wide at half height, and there are no vibrations or excitations of a second electron. Everything is for 528 to 548 eV. The edge is where the cross-section first reaches 0.25 Mb, the mean energy is weighted by it, and a peak is a maximum that stands out by 3% of the highest. An initial-state shift is the depth of r²SCAN's 1s level with no hole, less the mean in the perfect cell. For that, the levels of the half of the atoms that lie furthest from the defect are aligned with the perfect cell's. The O is the hydroxyl's, or at a vacancy the one within 4 Å whose level the vacancy changes most, up or down. It's compared with the O at the same site of the perfect film. A film's spectrum would be the mean over all its O. The initial-state shifts aren't corrected for the charged defect's periodic images or background. In, Ga and Zn count as bonded to O within 2.65, 2.35 and 2.5 Å, and to H within 2.45, 2.2 and 2.25, and H to O within 1.3.", "film's_making": "The film is modelled by 8 cubic, periodic and stoichiometric cells of 174 atoms, with no surface and no hydrogen of their own. A learned potential cooled each from a melt, at 10 K/ps from 1,900 to 700 K, at no pressure. r²SCAN relaxed the cells to zero pressure, though a cube keeps a shear stress of about 1 GPa, and aged them: it put a vacancy (neutral, and +2) or a proton at each O, or a hydride beside each metal atom, relaxed, undid that and relaxed again, and kept any form that was over 0.04 eV lower with no O–O or metal–metal bond. A wider search can still find lower ones. A sputtered or ALD film isn't made so, and its structure may differ.", "known_errors": "At three sites in r²SCAN with a whole hole, a 3×3×3 mesh in place of the four k-points changed the cross-section by 1% on average, and moved the edge and peaks by at most 0.1 eV, though a faint peak can come or go. No larger cell was tried, and no second code has repeated a spectrum.", "lab_check": "Six measured peaks of crystalline β-Ga₂O₃, In₂O₃ and Mg(OH)₂ were compared with our nearest ones. On the scale that we had fixed beforehand, from the highest peaks of ZnO and MgO, r²SCAN's with a whole hole were 1.0 eV off on average, or 30% of the peaks' spacing, which misses our bar of 15%. That matched different peaks of MgO, so after seeing the spectra we set the scale here on ZnO alone. On it the miss is 0.5 eV (15%) with a whole hole in either functional, which is no fresh test. Half a hole does as well on the oxides, but gives no separate first peak in the hydroxide. The heights weren't checked, and we found no measured spectrum of a film like these or of a defect.", "series": "O K edges: added H atoms in amorphous Ga–Zn oxide (Ga:Zn = 5:1)", "cell": {"name": "cell 4, site 165", "atoms_with_no_defect": "Ga60 Zn12 O102", "side_Å": 12.78, "film's_density_g/cm³": 5.2}, "charge": "+1", "hydrogen_is": "a hydroxyl", "atoms_within_4_Å_of_the_defect_or_described_below,_by_their_numbers_in_this_cell,_xyz_in_Å": "H 174: 0.00 0.00 0.00; O 134: 0.41 0.80 -0.36; O 121: -0.17 -1.63 1.23; Ga 41: -0.39 1.01 -2.08; Ga 19: 2.11 0.92 0.52; O 88: -1.97 0.27 -1.32; O 161: 1.22 0.40 2.23; Ga 33: -0.54 -0.16 2.60; O 75: -2.04 0.55 1.71; O 104: 2.58 -0.93 0.11; Ga 52: 1.61 -2.11 1.17; Ga 32: -2.95 0.86 0.13; O 138: 0.35 -0.37 -3.07; Ga 26: -0.77 -3.05 0.13; O 112: -1.20 -2.47 -1.61; O 82: 1.90 2.84 0.90; Ga 6: -2.63 -1.35 -2.08; O 125: 0.58 2.56 -2.51; O 147: 1.03 -3.59 0.06; Ga 49: 0.45 -2.30 -3.06; O 91: 3.50 1.55 -0.72", "O": "atom 134", "is": "a hydroxyl's O", "neighbours_(and_how_many_O_each_metal_has)": "Ga at 1.91 Å (5 O), Ga at 1.91 Å (6 O); H at 0.971 Å", "from_the_defect_Å": 0.97, "in_the_perfect_film": "Ga at 1.75 Å (4 O), Ga at 1.79 Å (5 O)", "moved_from_there_Å": 0.39, "initial-state_shift_in_r²SCAN_eV": 0.27, "of_which_the_change_from_the_perfect_film_eV": 1.77, "absorption_in_the_perfect_film": {"cross-section_in_Mb_at_every_0.5_eV_from_528_eV": {"r²SCAN, whole hole": "0.00 0.00 0.00 0.00 0.01 0.03 0.09 0.20 0.37 0.53 0.64 0.69 0.70 0.67 0.67 0.70 0.68 0.61 0.65 0.81 0.90 0.87 0.84 0.78 0.68 0.63 0.57 0.49 0.41 0.36 0.35 0.36 0.38 0.39 0.42 0.42 0.38 0.35 0.36 0.37 0.33", "r²SCAN, half a hole": "0.00 0.00 0.00 0.00 0.02 0.05 0.10 0.18 0.29 0.40 0.53 0.65 0.70 0.71 0.76 0.77 0.69 0.62 0.68 0.79 0.88 1.01 1.12 0.99 0.86 0.82 0.79 0.69 0.55 0.47 0.45 0.46 0.49 0.53 0.52 0.47 0.43 0.43 0.43 0.39 0.35", "LAK, whole hole": "0.00 0.00 0.00 0.00 0.01 0.04 0.11 0.22 0.38 0.53 0.64 0.69 0.71 0.69 0.67 0.68 0.65 0.58 0.62 0.77 0.86 0.84 0.81 0.74 0.64 0.60 0.54 0.49 0.41 0.36 0.35 0.35 0.37 0.38 0.41 0.40 0.36 0.34 0.35 0.35 0.32"}, "peaks_in_eV_(and_Mb)": {"r²SCAN, whole hole": "533.9 (0.70), 535.6 (0.71), 538.0 (0.91), 545.2 (0.43)", "r²SCAN, half a hole": "535.3 (0.78), 539.0 (1.12), 544.7 (0.54)", "LAK, whole hole": "533.9 (0.71), 538.1 (0.86), 545.2 (0.41)"}, "edge_eV": {"r²SCAN, whole hole": 531.66, "r²SCAN, half a hole": 531.83, "LAK, whole hole": 531.6}, "mean_energy_eV": {"r²SCAN, whole hole": 538.82, "r²SCAN, half a hole": 539.25, "LAK, whole hole": 538.76}}, "absorption_with_the_defect": {"cross-section_in_Mb_at_every_0.5_eV_from_528_eV": {"r²SCAN, whole hole": "0.00 0.00 0.00 0.00 0.00 0.00 0.00 0.00 0.00 0.00 0.02 0.07 0.16 0.31 0.51 0.90 1.55 1.70 1.20 0.87 0.81 0.81 0.78 0.83 0.97 1.06 1.02 0.90 0.72 0.60 0.54 0.48 0.43 0.41 0.44 0.43 0.40 0.38 0.36 0.33 0.29", "r²SCAN, half a hole": "0.00 0.00 0.00 0.00 0.00 0.00 0.00 0.00 0.00 0.01 0.03 0.07 0.14 0.20 0.28 0.41 0.58 0.78 1.08 1.24 1.05 0.86 0.78 0.92 1.21 1.34 1.34 1.28 1.10 0.94 0.81 0.72 0.61 0.56 0.56 0.55 0.55 0.52 0.48 0.40 0.34", "LAK, whole hole": "0.00 0.00 0.00 0.00 0.00 0.00 0.00 0.00 0.00 0.01 0.02 0.07 0.16 0.31 0.54 0.97 1.61 1.67 1.15 0.84 0.78 0.78 0.74 0.77 0.87 0.96 0.98 0.91 0.76 0.62 0.55 0.49 0.45 0.41 0.42 0.42 0.39 0.37 0.35 0.32 0.28"}, "peaks_in_eV_(and_Mb)": {"r²SCAN, whole hole": "536.3 (1.75), 540.6 (1.06)", "r²SCAN, half a hole": "537.4 (1.24), 541.0 (1.34)", "LAK, whole hole": "536.3 (1.76), 540.8 (0.99)"}, "edge_eV": {"r²SCAN, whole hole": 534.3, "r²SCAN, half a hole": 534.84, "LAK, whole hole": 534.32}, "mean_energy_eV": {"r²SCAN, whole hole": 539.83, "r²SCAN, half a hole": 540.78, "LAK, whole hole": 539.8}}, "change_from_the_perfect_film_eV": {"edge": {"r²SCAN, whole hole": 2.64, "r²SCAN, half a hole": 3.01, "LAK, whole hole": 2.71}, "mean energy": {"r²SCAN, whole hole": 1.01, "r²SCAN, half a hole": 1.53, "LAK, whole hole": 1.04}}, "run_times": ["r²SCAN ground state, with core levels and field gradients, in VASP, 2 runs (174 to 175 atoms): 527 to 585 s each on 16 vCPUs (Intel Xeon).", "r²SCAN single point with a core hole, and its absorption at that density, in VASP, 2 runs (174 to 175 atoms): 2,502 to 2,605 s each on 16 vCPUs (AMD EPYC, Intel Xeon).", "r²SCAN single point with half a core hole, and its absorption at that density, in VASP, 2 runs (174 to 175 atoms): 1,763 to 2,655 s each on 16 vCPUs (AMD EPYC, Intel Xeon).", "LAK single point with a core hole, and its absorption at that density, in VASP, 2 runs (174 to 175 atoms): 1,564 to 1,591 s each on 16 vCPUs (AMD EPYC).", "LAK ground state, with core levels and field gradients, in VASP, 2 runs (174 to 175 atoms): 548 to 899 s each on 16 vCPUs (AMD EPYC, Intel Xeon)."]}